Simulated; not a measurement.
{"formula": "Ti3Mn2Ru", "space_group": "P4/mmm", "property": "magnetocrystalline anisotropy and orbital moments", "method": {"name": "r²SCAN with spin–orbit coupling, in the projected form, by second variation, summed by tetrahedra", "program": "dft", "known_error": "On 20 ferromagnetic metals in our tests, given their measured structures and orders, it had the measured easy direction for 16 and the anisotropy constant within a factor of two for 10, but another order can reverse its sign. r²SCAN has no unique form for spins that can tilt. On 60 random magnets with small cells, in the DFT code but with smearing, older PAW data and coarser k-meshes, the spin–orbit part in its multicollinear form, which we trust less, differed from the projected form's by a median of 21%, and had the other sign for 6. In the projected form, second variation came within 10% of self-consistent runs for 56 of the 58 of those that had both."}, "notes": ["The anisotropy is for 0 K, and includes the dipolar energy. We haven't tested the orbital moments against measurements.", "An element's sites are numbered as they come in the structure.", "The remaining notes are on the crystal's structure and ground state.", "r²SCAN can give a metal moments that are too large, or that the real one lacks, and can choose the wrong order."], "caution": "The crystal's structure or ground state is in some doubt; see the notes after the results.", "values": {"anisotropy_constant_MJ_per_m3": -0.14, "anisotropy_energy_meV_per_magnetic_atom": -0.037, "easy_plane_at_right_angles_to": "c", "direction_is_clear_of_the_k_point_error": true, "field_that_turns_it_out_of_the_plane_T": 1.5, "spin_magnetisation_T": 0.24, "orbital_moments_μB": {"spins along c": {"Ti1": -0.012, "Ti2": -0.007, "Mn": 0.01, "Ru": 0.011}, "spins along a": {"Ti1": -0.012, "Ti2": -0.01, "Mn": 0.012, "Ru": 0.01}}}, "structure": {"cell": {"a": 3.038, "c": 9.117}, "sites": [["Ti", "1a", 0, 0, 0], ["Ti", "2g", 0, 0, 0.3316], ["Mn", "2h", 0.5, 0.5, 0.1636], ["Ru", "1d", 0.5, 0.5, 0.5]], "relaxed_in": "r²SCAN", "starting_structure": "a calculated one from the Alexandria database"}, "ground_state": {"method": "r²SCAN", "program": "dft", "energy_above_hull_meV_per_atom": 0, "magnetic_order": "ferrimagnetic", "kind_of_order_is_decided_in_this_method": false}, "notes_on_the_results": {"notes": ["Spin–orbit coupling is added to the collinear state by second variation. In r²SCAN the spin moments within atomic spheres are Ti1 −0.88, Ti2 −0.54, Mn 2.13, Ru 0.16 μB. The magnetic atoms are taken to be those of Mn.", "The spins lie in the plane at right angles to c. Along c they cost 0.0369 meV per magnetic atom more, so K = −0.141 MJ/m³, to within about 0.013 from the k-points and how they are summed.", "In meV per magnetic atom, the energy along a less that along c is made of −0.0251 from spin–orbit coupling in second variation with smearing, −0.0014 from removing the smearing and −0.0104 from the dipolar fields between the atoms (without a sample's shape). Half the change in each element's spin–orbit energy is Ti −0.0013, Mn −0.0082, Ru −0.0165. That splits what two elements cause together equally between them, and would add up to the first part if second order were exact.", "Orbital moments are means over a site's atoms, projected on orthogonalised (Löwdin) atomic orbitals, in second variation, and positive where parallel to the atom's spin.", "As a magnet it has no easy axis, and so no magnetic hardness.", "The dipolar part is summed over the spin density of the run without spin–orbit coupling. It leaves out each atom's field on itself, taking an atom to be all the points that lie nearest to it. With touching spheres as the atoms, it would be −0.0098 meV per magnetic atom, in place of −0.0104.", "In its projected form, r²SCAN sees the spin density only along the direction that is being tested, so a tilt of the spins away from that direction has no exchange field.", "The finest k-mesh has 3,456 points. The directions' energies are summed on it by tetrahedra, which have no smearing but converge more slowly with the k-mesh. The density, the spin and orbital moments and the elements' shares have a Gaussian smearing of 0.1 eV. The PAW data and the cutoff, of 528 eV, are the defaults of the DFT code.", "The remaining notes are on the crystal's structure and ground state.", "The magnetic order is undecided, since the lowest states are too close to rank with confidence."]}, "run_times": {"this_property": ["r²SCAN single point (6 atoms, 432 k-points, spin-polarised): 24 s on 4 vCPUs (Intel Xeon).", "NumPy and SciPy, dipolar sum over the spin density: 4 s on 4 vCPUs (Intel Xeon).", "r²SCAN single point with force-theorem magnetic anisotropy, continued from the converged state (6 atoms, 432 k-points, 3,456-point k-mesh for the non-self-consistent bands, spin-polarised): 3.0 min on 4 vCPUs (Intel Xeon).", "Together these used 14 vCPU-minutes."]}}